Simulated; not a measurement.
{"material": "amorphous SiO₂/largely crystalline HfO₂ with an oxide layer of 50% Lu and 50% Mg", "family": "dipole layers between amorphous silica and largely crystalline hafnia", "design": {"dopant": "Mg", "codopant": "Lu", "share": 50}, "added_cations_1e14_per_cm2": {"Lu": 3.63, "Mg": 3.63}, "method": "Learned potentials made this structure. NEP89 quenched the two films, and PET-MAD relaxed them, and then, with every mass set to 25 u, melted the middle of the stack at 5000 K, held it at 3200 K for 4.5 ps, cooled it to 1400 K in 9 ps and then to 100 K, and relaxed it. r²SCAN in our DFT code at 500 eV (PAW, Γ point, dipole correction) then relaxed it for up to 12 steps, towards 0.12 eV/Å. Atoms tagged 0 stayed where the potentials put them, and those tagged 2 moved as one body. The undoped stacks' and crystalline oxides' values were calculated beforehand in our DFT code, with the same PAW files. A threshold shift is the vacuum step of a blank, which is the same stack with a layer of HfO₂, less this stack's.", "check_against_measurements": {"summary": "This method missed its check against measured shifts twice. At first, against the stack with no layer, only three of La, Al, Y, Mg and Sc had the right sign, where four were asked. The blank was brought in after that, and Ti, Ta, Sr and three lanthanides were tried, the last with Y standing in for them in the melt. Differences between layers were then 0.32 V off (root mean square), where 0.25 was allowed and predicting no change gives 0.44. Against the blank, ten of the 11 shifts were too negative, and two of the three measured as positive weren't reproduced. The most negative shift was about twice the largest reported for it, and for the four new elements with negative measured shifts, differences were no better than predicting none. So the check supports a large change's direction, and not its size. Most measured doses are unknown, and two values are inferred from abstracts. The other elements, and the gap, thickness and energy, are unchecked.", "properties": {"threshold shift": {"bar": "missed, with differences between layers 0.32 V off, where 0.25 was allowed and predicting no change gives 0.44, and two of three measured positive shifts not reproduced", "least_change_taken_as_resolved": "0.75 V"}}}, "limits": "There is no silicon channel, gate metal or fixed charge, and the layer was put at the interface by hand. The potentials have no explicit long-range electrostatics. PET-MAD's energies favour large dipoles more than r²SCAN's do, so it probably exaggerates differences between layers. The slab's free faces can set its gap. The melt's height is fixed by an assumed volume for each oxide, which the added thickness mostly repeats.", "zero_of_the_shifts": "The blank only adds HfO₂ to HfO₂, which should shift nothing, yet its vacuum step lies 0.26 ± 0.05 V from that of the stack with no layer, for an unknown cause. So the zero of these shifts is unsure by about that much, and those from the blank were mostly more negative than the measured ones.", "cells": 128, "threshold_shift_V": {"mean": -0.289, "standard_error": 0.077}, "added_thickness_angstrom": {"mean": 1.991, "standard_error": 0.023}, "slab_gap_r2SCAN_plus_HSE06_opening_eV": {"mean": 4.916, "standard_error": 0.047}, "energy_per_cation_from_crystalline_oxide_eV": {"mean": 0.167, "standard_error": 0.032}, "single_cells_shifts_V": [-0.58, 0.77, -0.7, -0.42, 0.37, 0.01, 0.11, -0.56, -0.02, -0.03, -0.85, -0.2, -0.55, -0.59, 1.22, 0.76, -1.71, -0.06, -0.55, 0.36, -1.09, 0.3, 0.16, -0.05, -0.32, -0.21, -1.85, 0.02, 0.82, 0.42, -0.1, 0.3, -2.14, 0.21, 1.11, -0.7, -0.54, -0.48, -0.24, -0.34, 0.63, 1.24, 0.1, -2.28, -1.03, 0.83, -0.34, 1.01, 1.16, -0.22, -0.24, -1.24, -0.59, 0.47, 0.14, 0.98, -1.47, -0.51, -1.15, 0.86, 0.73, 1.58, -0.12, 0.46, -0.67, 0.08, 0.4, -0.58, -0.46, -1.24, -0.3, -0.03, -0.03, -1.26, -0.43, -0.09, -0.78, -1.27, -0.93, 0.55, -0.92, -0.43, -0.66, -1.22, -0.23, -0.17, -1.96, -0.03, -1.3, -0.17, 0.01, -1.05, 0.56, 2.19, 1.41, -0.58, -1.97, -0.32, 0.16, -1.09, -0.26, -1.39, -0.65, 0.38, -0.32, -2.11, -2.25, -1.55, -0.07, -2.09, -0.07, -0.32, 0.73, -0.84, -0.03, -1.14, -0.78, -0.65, 1.27, -0.1, 0.83, 0.33, 0.53, -2.02, -0.68, -1.14, -0.12, -0.75], "report": "Means over 128 cells, each ± its standard error. Of its oxygens, 52% also bind Si and 57% Hf. Its depths have a standard deviation of 1.8 Å.\nMg: effective coordination number 4.1, with Mg–O bonds of 2.02 Å. Of its oxygens, 60% also bind Si and 50% Hf. Its depths have a standard deviation of 2.3 Å.\nAgainst the stack with no layer, Si–O–Si bridges change by −3.9 ± 0.2 a cell, and oxygens on just one Si by +7.8 ± 0.3. Against the blank, whose HfO₂ itself opens about two bridges, they change by −1.8 ± 0.2 and +3.7 ± 0.3.\nThickness added to the stack with no layer: +1.99 ± 0.02 Å. The melt was held 2.03 Å taller, by an assumed 28.0 Å³ for each added cation with its oxygen, so this thickness mostly repeats an input.\nGap of the whole slab: 4.92 ± 0.05 eV, against 5.09 in the blank. It is r²SCAN's mean of 3.87 eV, plus the 1.04 eV that HSE06 adds in 4 of the cells.\nIn r²SCAN the highest filled state lies 93% on O, with 25% in the two unmelted outer layers. In r²SCAN the lowest empty state lies 48% on O, 43% on Hf, with 56% in the two unmelted outer layers. A state's shares are as our DFT code divides it among the atoms, and another division would give other shares.\nEnergy to take in a cation from Lu₂O₃ (space group 206, relaxed in r²SCAN in VASP) and MgO (space group 225, relaxed in r²SCAN in VASP): +0.17 ± 0.03 eV. It includes what the fast quench leaves in the glass.\nr²SCAN's root mean square force on the melted atoms was 0.19 eV/Å before it relaxed them. The largest force left in a cell has a median of 0.10 eV/Å, and is at most 2.31.", "run_times": ["melt and quench of 2 cells with the learned potential PET-MAD, 64 runs (162 atoms): 2,270 to 4,951 s each on 4 vCPUs (AMD EPYC, Intel Xeon).", "r²SCAN relaxation in our DFT code, 128 runs (162 atoms): 87 to 965 s each on 16 vCPUs (AMD EPYC, Intel Xeon).", "HSE06 single point in our DFT code, 4 runs (162 atoms): 624 to 1,263 s each on 16 vCPUs (AMD EPYC, Intel Xeon)."]}